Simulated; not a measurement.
{"formula": "MgS", "space_group": "F-43m", "property": "self-trapping of a carrier as a small polaron", "of": {"carrier": "electron"}, "method": {"name": "r²SCAN supercell at one k-point, searched from several distortions in PBEsol, with the carrier's self-interaction avoided by taking its energy from an orbital of the distorted, neutral cell and its forces from a run with a twentieth of it", "program": "VASP 6.6.1, with our DFT code for the permittivities", "known_error": "In 34 cases in oxides and halides, of which only three were free holes, it agreed with measurement on whether a carrier traps itself."}, "notes": ["A starting distortion around a single atom was calculated for Mg, and for no other element.", "The remaining notes are on the crystal's structure and ground state.", "The gap in r²SCAN is typically 20 to 30% too narrow, by our tests."], "structure": {"cell": {"a": 5.663}, "sites": [["Mg", "4a", 0, 0, 0], ["S", "4c", 0.25, 0.25, 0.25]], "relaxed_in": "r²SCAN", "starting_structure": "a calculated one from the Open Quantum Materials Database"}, "values": {"trapping_energy_eV": 0.0}, "ground_state": {"method": "r²SCAN", "program": "our DFT code", "energy_above_hull_meV_per_atom": 31, "magnetic_order": "none"}, "notes_on_the_results": {"notes": ["The supercell has 54 atoms, and its images lie 12.0 Å apart. In that cell, at one mean-value k-point, away from Γ, VASP relaxed two starting distortions with PBEsol, in which none bound the electron, and then the likeliest of them with r²SCAN. In r²SCAN, at that k-point, the undistorted cell's lowest empty orbital is 50% on S and 50% on Mg, counting only what lies within spheres about the atoms, which would miss much of it if it is s-like.", "No self-trapped electron was found. From the likeliest starting structure it spread too far to count as localised in both functionals, even when the forces that it exerts on the atoms were artificially increased. So the trapping energy is given as 0. A large polaron, wider than the cell, isn't ruled out.", "The remaining notes are on the crystal's structure and ground state.", "The crystal lies 31 meV per atom above another structure of this formula, a measured one (COD 9008672) in space group Fm-3m."]}, "run_times": {"this_property": ["Our DFT code, r²SCAN single point (2 atoms, 6×6×6 k-mesh): 3 s on 4 vCPUs (Intel Xeon Platinum 8488C).", "Our DFT code, r²SCAN DFPT Γ-point phonons, permittivity and Born charges with their ground state (2 atoms, 6×6×6 k-mesh, further k-points of its own for the field's response): 6 s on 4 vCPUs (Intel Xeon 6975P-C)."]}}